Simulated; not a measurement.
{"title": "GeCl₂(g) → GeCl₂*, at the two atoms of one dimer (bare Ge and bare Ge) on otherwise Cl-covered Ge(001)-2×1", "sort": "addition to dangling bonds", "process": "epitaxy on Ge from the vapour, or its doping, pretreatment or contamination", "equation": "GeCl₂(g) → GeCl₂*", "surface": "Cl-covered Ge(001)-2×1: rows of dimers, eight to a cell. Each dangling bond bears Cl, except at the reacting site. The site is the two atoms of one dimer (Ge and Ge), which are bare. What it costs to uncover a site isn't counted. In the equation, * marks a group on the surface.", "molecules": ["dichlorogermylene"], "series": [{"series": "addition to dangling bonds, as the reaction changes (crystal: Ge; face: (001)-2×1; cover of the other sites: Cl; at the two atoms of one dimer (bare Ge and bare Ge))", "what_changes": "the reaction", "here": "GeCl₂(g) → GeCl₂*"}, {"series": "addition to dangling bonds, as the crystal changes (reaction: GeCl₂(g) → GeCl₂*; face: (001)-2×1; cover of the other sites: Cl; site: the two atoms of one dimer)", "what_changes": "the crystal", "here": "Ge, at the two atoms of one dimer (bare Ge and bare Ge)"}, {"series": "addition to dangling bonds, as the cover of the other sites changes (reaction: GeCl₂(g) → GeCl₂*; crystal: Ge; face: (001)-2×1; at the two atoms of one dimer (bare Ge and bare Ge))", "what_changes": "the cover of the other sites", "here": "Cl"}], "method": {"slab": "The slab has 7 atomic layers, and was built at the bulk's r²SCAN+rVV10 lattice constants. Its lowest two layers are held, as is the underside's ending of H. The top's reconstruction and cover were chosen, and weren't tested against others. For this record DFT relaxed all but the 64 held atoms of the slab's 158 (Ge₁₁₂H₃₂Cl₁₄), in a periodic cell of 16.00 by 16.00 Å at 90° (2.56 nm²) that is 27.5 Å high.", "dft": "Plane-wave PAW DFT in our DFT code, with a cutoff of 510 eV (around which the plane waves fade out), the single k-point (0.25, 0.25), Gaussian smearing of 0.02 eV and a dipole correction. Each gas is one molecule in a box, at the same cutoff. Structures were converged on r²SCAN+rVV10's own forces, to 0.03 eV/Å unless a doubt says otherwise, by our optimiser, in which a learned potential only chooses the next point. Each energy is then a single point with a search for lower electronic states, magnetic ones included. The values in HSE06-D3(BJ), rev-vdW-DF2 and RPBE are such single points on r²SCAN+rVV10's structures, and not those methods' own minima or saddles. RPBE has no dispersion term, so can put a state that dispersion binds, as it does a large adsorbed molecule, far too high.", "search": "Paths were searched with the potential PET-MAD (PET-MAD-S 1.6, learned from r²SCAN without spin), with D3(BJ) added. From 1 choice of reacting atoms it relaxed 98 poses with the bonds half made, tried to climb from 4 of them to saddles, and drove the bonds from 10 other starts, and found 13 paths, repeats included. One of the lowest paths was then tried in DFT. A lower path, or another reaction altogether, may exist. Any barrier between the gas and the path's start wasn't searched for in DFT.", "clusters": "A value “on a cluster” is the slab's in HSE06-D3(BJ), plus the named method's less HSE06-D3(BJ)'s on H12Cl2Ge10, which is cut from each structure around the reacting atoms, with H on its 12 cut bonds. A gas is its own cluster. Those runs are our DFT code's, all-electron and scalar-relativistic, with the functionals in x2c-TZVPPall with added diffuse functions, and with no counterpoise correction. Whatever the cluster leaves out, such as most of a molecule's binding by dispersion, stays the hybrid's. As a test of the cut, the change from r²SCAN+rVV10 to HSE06-D3(BJ) in the reaction energy differs by 0.02 eV between cluster and slab, or 2% of that value.", "zero_point_terms": "They are harmonic, from the vibrations of 9 atoms at and around the reacting bonds, with all the others held. Each is for r²SCAN+rVV10's own states, and needn't suit a method whose value is between others.", "warnings": "The optimiser's points go through the program's interface for dynamics, which can warn of a trajectory's energy whenever the search jumps to an unrelated structure. A real change of electronic state at a given structure shows against its single point, and is then listed as a doubt."}, "known_errors": ["This sort of step missed our check against measurements. Against the measured activation energy of acetylene's sticking on Si(001), with zero-point terms added and the lowest of our mechanisms, r²SCAN+rVV10 was 0.50 eV too low (311% of its size). On the same structures the error was 0.48 eV (302%) in HSE06-D3(BJ), 0.41 eV (255%) in rev-vdW-DF2, 0.01 eV (6%) in RPBE. An apparent activation energy of sticking is only a rough measure of the saddle's energy from the gas.", "In 94 random steps of this kind, a second search with two to four times the tries found a path more than 0.1 eV lower, or one with no barrier, in 6, where barriers averaged 1.0 eV. Six slower ones hadn't ended, and neither search can find a mechanism that wasn't among its routes.", "On our structures, mostly of non-metals, VASP's single points repeated 133 of r²SCAN+rVV10's barriers to 0.008 eV on average (1% of their mean size), and 159 reaction energies to 0.012 eV (1%). A finer k-mesh moved such values by under 0.01 eV on average (under 1%), and by 0.17 eV at most.", "Energies are electronic ones, extrapolated to no smearing, with no zero-point, thermal or entropy terms and no spin–orbit coupling. They hold for this slab and coverage, and the slab's size wasn't varied for this case."], "reacting_bonds": {"site_and_mechanism": "the Ge atom bridges the two sites", "bonds_to_form": ["Ge159–Ge11", "Ge159–Ge12"]}, "outcome": "No barrier was found along this path. DFT followed it downhill to the reacted state. It starts 0.19 eV below the reactants apart, with the gas's nearest atom 4.1 Å from one of the surface's. The gas can also stay whole, as the adsorbed complex, and the barrier from that is unknown.", "values": [{"quantity": "barrier from the path's start to its end", "definition": "No saddle was found, in r²SCAN+rVV10. The other methods didn't test that.", "eV": {"r²SCAN+rVV10": 0.0}}, {"quantity": "adsorption energy, with a bond of the step's already formed", "definition": "The energy of the adsorbed complex less that of the reactants apart. In that state Ge11–Ge159 formed already, so the step has begun. Only places near the reacting sites were searched.", "eV": {"r²SCAN+rVV10": -0.67, "HSE06-D3(BJ)": -0.78, "rev-vdW-DF2": -0.39, "RPBE": 0.8, "ωB97M-V on a cluster": -0.52}, "agreement": "The slab's 3 methods with dispersion agree on the sign, and span 0.39 eV, or 58% of r²SCAN+rVV10's value. RPBE, without dispersion, has the opposite sign to r²SCAN+rVV10.", "zero_point_term_to_add_eV": {"r²SCAN+rVV10": 0.03}}, {"quantity": "reaction energy", "definition": "The energy of the path's end less that of the reactants apart. It's negative where the step releases energy. The product is the minimum in which this path ends, and may not be the lowest.", "eV": {"r²SCAN+rVV10": -1.23, "HSE06-D3(BJ)": -1.25, "rev-vdW-DF2": -0.66, "RPBE": 0.08, "ωB97M-V on a cluster": -0.91}, "agreement": "The slab's 3 methods with dispersion agree on the sign, and span 0.59 eV, or 48% of r²SCAN+rVV10's value. RPBE, without dispersion, has the opposite sign to r²SCAN+rVV10.", "zero_point_term_to_add_eV": {"r²SCAN+rVV10": 0.05}}], "states": {"about": "All of these are r²SCAN+rVV10's, unless a key names another method. An atom's number is its place in the cell, and a bonded neighbour is any atom within about 1.3 times the sum of the covalent radii, which at a saddle can be a mere contact. Energies count from the surface before the step, with any arriving gas far away. Bader's charges are left out where their basins were doubtful, and on a slab with covalent bonds between like atoms, where their signs can mislead. Löwdin's are on another scale, and are too positive by the electrons that their orbitals miss, as their mean shows. A slab's gap and edges are those of the whole thin slab at its k-points, surface states and underside included, so they aren't the material's own. Those points omit Γ, so they can overstate even the slab's gap, and serve only to compare states. Where a molecule has no bound empty level, its LUMO is a state of its box. The dipole is the whole cell's, and is positive where its positive end is on top.", "in_order": [{"state": "the surface before the step", "is": "a minimum", "bonded_neighbours_Å": {"Ge11": "Ge23 2.43, Ge27 2.44, Ge12 2.53", "Ge12": "Ge11 2.53, Ge28 2.53, Ge24 2.53"}, "loewdin_charges_e": {"Ge11": 0.26, "Ge12": 0.01, "mean of all atoms": 0.03}, "gap_eV": {"r²SCAN+rVV10": 1.1, "HSE06-D3(BJ)": 1.51}, "band_edges_from_the_vacuum_eV": {"r²SCAN+rVV10": {"highest_filled": -6.46, "lowest_empty": -5.36}, "HSE06-D3(BJ)": {"highest_filled": -6.7, "lowest_empty": -5.19}}, "dipole_e_Å": -1.9}, {"state": "the arriving gas", "is": "a molecule of GeCl₂", "bonded_neighbours_Å": {"Ge159": "Cl160 2.18, Cl161 2.18"}, "loewdin_charges_e": {"Ge159": 0.61, "mean of all atoms": 0.05}, "homo_lumo_gap_eV": {"r²SCAN+rVV10": 3.62, "HSE06-D3(BJ)": 4.37}}, {"state": "the adsorbed complex", "is": "a minimum off the path, the lowest that was found with the gas whole, which may lie at another site", "energy_eV": -0.67, "lengths_Å": {"Ge159–Ge11": 2.45, "Ge159–Ge27": 3.56}, "bonded_neighbours_Å": {"Ge11": "Ge159 2.45, Ge27 2.48, Ge23 2.48, Ge12 2.60", "Ge27": "Ge15 2.47, Ge43 2.47, Ge11 2.48, Ge42 2.49", "Ge159": "Cl160 2.12, Cl161 2.12, Ge11 2.45"}, "loewdin_charges_e": {"Ge11": 0.02, "Ge27": -0.01, "Ge159": 0.7, "mean of all atoms": 0.03}, "gap_eV": {"r²SCAN+rVV10": 1.11, "HSE06-D3(BJ)": 1.54}, "dipole_e_Å": -1.68}, {"state": "the path's start", "is": "no minimum, but the point from which DFT's free relaxation began, as the potential's search placed it", "energy_eV": -0.19, "lengths_Å": {"Ge159–Ge11": 4.43, "Ge159–Ge12": 4.11}}, {"state": "the path's end", "is": "a minimum", "energy_eV": -1.23, "lengths_Å": {"Ge159–Ge11": 2.47, "Ge159–Ge12": 2.47}, "bonded_neighbours_Å": {"Ge11": "Ge27 2.44, Ge23 2.44, Ge159 2.47, Ge12 2.56", "Ge12": "Ge28 2.44, Ge24 2.44, Ge159 2.47, Ge11 2.56", "Ge159": "Cl161 2.14, Cl160 2.14, Ge12 2.47, Ge11 2.47"}, "loewdin_charges_e": {"Ge11": -0.03, "Ge12": -0.02, "Ge159": 0.63, "mean of all atoms": 0.03}, "gap_eV": {"r²SCAN+rVV10": 1.73, "HSE06-D3(BJ)": 2.13}, "dipole_e_Å": -1.95}]}, "structures": {"about": "Positions in Å of the reacting groups and the atoms that hold them, with the vacuum along +z. The slab is periodic in its plane, so two bonded atoms may be printed a cell apart. The minima and saddles are r²SCAN+rVV10's.", "the path's start": "Ge11 9.10 8.00 15.02; Ge12 11.51 8.00 15.83; Ge23 8.08 6.00 14.09; Ge24 11.90 6.15 14.14; Ge27 8.08 10.00 14.08; Ge28 11.90 9.85 14.14; Ge159 9.52 8.25 19.42; Cl160 10.86 6.92 20.51; Cl161 9.27 9.84 20.88", "the path's end": "Ge11 8.71 8.00 15.34; Ge12 11.28 8.00 15.33; Ge23 8.09 5.99 14.10; Ge24 11.92 5.99 14.10; Ge27 8.09 10.01 14.10; Ge28 11.92 10.01 14.10; Ge159 10.01 8.00 17.45; Cl160 10.01 6.27 18.71; Cl161 10.00 9.72 18.72"}, "run_times": ["relaxations with the learned potential PET-MAD and D3(BJ) (158 atoms): 47 s on 8 vCPUs (AMD EPYC).", "r²SCAN+rVV10 relaxation in our DFT code, with the learned potential PET-MAD choosing the steps, 6 runs (158 to 161 atoms): 113 to 860 s each on 16 vCPUs (AMD EPYC, Intel Xeon).", "r²SCAN+rVV10 single point in our DFT code, with a search for lower electronic states, 8 runs (158 to 161 atoms): 208 to 558 s each on 16 vCPUs (AMD EPYC, Intel Xeon, Intel Xeon 6975P-C).", "search for the step's paths with the learned potential PET-MAD and D3(BJ) (161 atoms): 1,426 s on 16 vCPUs (Intel Xeon).", "r²SCAN+rVV10 relaxation of a molecule in our DFT code, with the learned potential PET-MAD choosing the steps (3 atoms): 22 s on 8 vCPUs (Intel Xeon).", "r²SCAN+rVV10 single point of a molecule in our DFT code, with a search for lower electronic states (3 atoms): 21 s on 8 vCPUs (AMD EPYC).", "r²SCAN+rVV10 search for saddles and their ends in our DFT code, with the learned potential PET-MAD choosing the steps (161 atoms): 686 s on 16 vCPUs (AMD EPYC).", "rev-vdW-DF2 single point of a molecule in our DFT code, with a search for lower electronic states (3 atoms): 19 s on 8 vCPUs (AMD EPYC).", "RPBE single point of a molecule in our DFT code, with a search for lower electronic states (3 atoms): 12 s on 8 vCPUs (AMD EPYC).", "HSE06-D3(BJ) single point of a molecule in our DFT code, with a search for lower electronic states (3 atoms): 21 s on 8 vCPUs (AMD EPYC).", "rev-vdW-DF2 single point in our DFT code, with a search for lower electronic states (158 atoms): 143 s on 16 vCPUs (AMD EPYC).", "RPBE single point in our DFT code, with a search for lower electronic states (158 atoms): 155 s on 16 vCPUs (AMD EPYC).", "HSE06-D3(BJ) single point in our DFT code, with a search for lower electronic states (158 atoms): 40 s on one H200.", "rev-vdW-DF2 single points on 2 structures in our DFT code, with a search for lower electronic states (161 atoms): 461 s on 16 vCPUs (Intel Xeon).", "RPBE single points on 2 structures in our DFT code, with a search for lower electronic states (161 atoms): 501 s on 16 vCPUs (Intel Xeon).", "HSE06-D3(BJ) single points on 2 structures in our DFT code, with a search for lower electronic states (161 atoms): 92 s on one H100.", "r²SCAN+rVV10 force constants by finite differences in our DFT code, 3 runs (158 to 161 atoms): 837 to 2,528 s each on 16 vCPUs (AMD EPYC, Intel Xeon 6975P-C).", "r²SCAN+rVV10 force constants by finite differences in our DFT code (3 atoms): 50 s on 8 vCPUs (AMD EPYC).", "single points of a molecule or a capped cluster in HSE06-D3(BJ), ωB97M-V, r²SCAN+rVV10, in a triple-zeta basis, in our DFT code, 2 runs (3 to 21 atoms): 7 to 35 s each on 8 vCPUs (AMD EPYC).", "single points of a molecule or a capped cluster in HSE06-D3(BJ), ωB97M-V, r²SCAN+rVV10, in a triple-zeta basis, in our DFT code, 2 runs (24 atoms): 35 to 38 s each on 16 vCPUs (AMD EPYC, Intel Xeon)."]}